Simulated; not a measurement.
{"formula": "Bi3SbS6", "space_group": "Cmc2_1", "property": "electric field gradients and quadrupole couplings", "method": {"name": "r²SCAN+rVV10", "program": "dft", "known_error": "In our tests on 74 crystals, 83 quadrupole couplings of various elements lay typically 10% from the measured ones, and within 25% four times in five, though small ones can be far off."}, "notes": ["The gradients are for atoms at rest. Vzz is the tensor's principal value of largest size. A coupling is the size of eQVzz/h, for the isotope's tabulated quadrupole moment Q (Stone, IAEA, INDC(NDS)-0833, 2021, and for Bi arXiv:2503.19488). A site's number counts its element's sites in the structure's order. The gradients are calculated with harder PAW data than usual, which can change the gradients at elements other than Bi by about a tenth.", "Spin–orbit coupling is left out, which can move the gradients at and beside Bi and Sb. In our tests it moved some heavy elements' by next to nothing, and Bi's in Bi₂Se₃ by over half.", "The remaining notes are on the crystal's structure and ground state.", "Without spin–orbit coupling, the gap in r²SCAN+rVV10 of a compound of Pb, Bi or Po can be far wider than the real one, as it is in PbTe and Bi₂Te₃.", "With spin–orbit coupling a gap in r²SCAN+rVV10 is usually too narrow, so it needn't be nearer the real one than the gap without."], "values": {"sites": {"Bi1": {"Vzz_1e21_V_per_m2": -25.1, "asymmetry": 0.19, "Vzz_axis": "towards a neighbouring S", "isotope": "209Bi", "quadrupole_coupling_size_MHz": 257, "highest_NQR_line_MHz": 42.6}, "Bi2": {"Vzz_1e21_V_per_m2": 11.5, "asymmetry": 0.37, "Vzz_axis": "at 83° to its shortest bond (to S)", "isotope": "209Bi", "quadrupole_coupling_size_MHz": 117, "highest_NQR_line_MHz": 19.3}, "Sb": {"Vzz_1e21_V_per_m2": -15.3, "asymmetry": 0.33, "isotope": "121Sb", "quadrupole_coupling_size_MHz": 201, "highest_NQR_line_MHz": 59.2}, "S1": {"Vzz_1e21_V_per_m2": 7.69, "asymmetry": 0.51, "isotope": "33S", "quadrupole_coupling_size_MHz": 12.9, "highest_NQR_line_MHz": 6.72}, "S2": {"Vzz_1e21_V_per_m2": -2.5, "asymmetry": 0.02, "isotope": "33S", "quadrupole_coupling_size_MHz": 4.2, "highest_NQR_line_MHz": 2.1}, "S3": {"Vzz_1e21_V_per_m2": -9.18, "asymmetry": 0.8, "isotope": "33S", "quadrupole_coupling_size_MHz": 15.4, "highest_NQR_line_MHz": 8.47}, "S4": {"Vzz_1e21_V_per_m2": -7.54, "asymmetry": 0.68, "isotope": "33S", "quadrupole_coupling_size_MHz": 12.6, "highest_NQR_line_MHz": 6.8}}}, "structure": {"cell": {"a": 10.913, "b": 13.848, "c": 6.943}, "sites": [["Bi", "4a", 0, 0.1066, 0], ["Bi", "8b", 0.1926, 0.39, 0.0268], ["Sb", "4a", 0, 0.3297, 0.5851], ["S", "4a", 0, 0.2652, 0.2098], ["S", "4a", 0, 0.476, 0.8389], ["S", "8b", 0.1613, 0.2376, 0.7574], ["S", "8b", 0.1724, 0.0297, 0.2379]], "relaxed_in": "r²SCAN+rVV10", "starting_structure": "a calculated one from the Alexandria database"}, "ground_state": {"method": "r²SCAN+rVV10", "program": "dft", "energy_above_hull_meV_per_atom": 92, "magnetic_order": "none"}, "notes_on_the_results": {"notes": ["By Löwdin's projections, Bi1's p orbital along the axis of Vzz holds 0.76 electrons, and the two across it 0.69 each on average; Bi2's p orbital along the axis of Vzz holds 0.69 electrons, and the two across it 0.72 each on average. These counts move charge from anions to cations, so they compare only between sites with like neighbours, and to about 0.03 electron. In our tests an imbalance of under 0.2 electron followed the gradient poorly.", "The remaining notes are on the crystal's structure and ground state.", "Another structure of this formula, one from Alexandria in space group P2_1/m, lies 60 meV per atom below the crystal."]}, "run_times": {"this_property": ["r²SCAN+rVV10 single point with electric field gradients (20 atoms, 90 k-points, 800 eV cutoff): 46 s on 16 vCPUs (AMD EPYC).", "r²SCAN+rVV10 single point (20 atoms, 90 k-points): 23 s on 16 vCPUs (AMD EPYC).", "Together these used 18 vCPU-minutes."]}}